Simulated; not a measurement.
{"property": "core-level binding energies and their shifts (XPS)", "surface": "hydroxylated α-Al₂O₃(0001), with 5.1 terminal OH and 5.1 bridging OH per nm²", "species": "HF (hydrogen fluoride), after a reaction on the surface. It is split into F (bonded to the surface's Al) and H2O (with OH from the slab, with no bond to the surface). Within the adsorbate 1 F–H bond opened. Within the slab 1 Al–O bond opened.", "structure_from": "r²SCAN+rVV10 in our DFT code relaxed it, after a search with a learned potential. That search was for the whole adsorbate and met this product on the way, so other products may lie lower, and the barrier to it wasn't calculated. In that functional it lies at -1.48 eV from the clean slab and the free adsorbate.", "series": ["Core levels of the products of the adsorption of the hydrides of C, N, O and F on hydroxylated α-Al₂O₃(0001), with 5.1 terminal OH and 5.1 bridging OH per nm², changing the element", "Core levels of the products of the adsorption of the hydrogen halides on hydroxylated α-Al₂O₃(0001), with 5.1 terminal OH and 5.1 bridging OH per nm², changing the halogen", "Core levels of the products of the adsorption of HF on α-Al₂O₃(0001), changing how the surface is ended"], "slab": "The slab was cut from the bulk crystal, with 4 Al–O₃–Al layers, of which the lowest is held. Water was split on it, at places that were sought with the learned potential PET-MAD and ranked in r²SCAN+rVV10. Its back has the same ending, which is held too. Here its cell has 29 H, 98 O, 56 Al and F in all, on 1.37 nm², which makes 0.73 of the added species per nm².", "definition": "A binding energy is the energy that takes one electron out of that atom's core shell, with the other electrons relaxed and the nuclei held, as in the main line of an X-ray photoelectron spectrum (XPS). It counts from the clean face's vacuum level, with the substrate's own lines held where they are on the clean face, as spectra are aligned in practice. A measured spectrum counts from the sample's Fermi level, and so lies several eV lower, so it's the distances between the lines here, the substrate's included, that compare with one. A shift is this line less the other, so that a positive one is a higher binding energy. Its initial-state part is the change in the depth of the shell's Kohn–Sham level without a hole, and its final-state part is the rest, which is negative where the hole is better screened. Satellites, multiplets and vibrations are left out.", "method": "Plane-wave PAW DFT in VASP 6.6.1, in r²SCAN, HSE06 and PBEsol, all on that one structure, with a cutoff of 450 eV, real-space projectors, Gaussian smearing of 0.05 eV, the Γ point, and the Coulomb kernel cut off across the vacuum. The PAW files are H, O, Al_GW and F. Each energy is the difference of two self-consistent total energies, with and without the hole (ΔSCF). The hole is spherical and has no spin, and the rest of the core is frozen. The runs have no spin. The electron leaves the slab. Our own classical correction turns the thin slab, with a hole in every cell, into a thick solid with one hole. It treats the hole as a charge in a layered dielectric (after Komsa and Pasquarello, Phys. Rev. Lett. 110, 095505, 2013), whose permittivity is the slab's own answer to a field in r²SCAN. With a hole the bands' fillings are held, with few or no empty bands, so VASP's warnings of too few bands and of their order are expected. The energy is minimised until a step gains under 3 meV, or for at most 16 steps (twice, if those still gain over 30), in PBEsol from the ground state's orbitals, and then in each other functional from the last one's. That aims at the state which grows out of the ground state, though where the hole pulls an empty level down, electrons can drift into it. Charges are Bader's, from critic2, and count the hole's own. They're only a rough guide to a shift, since a hole makes its atom's basin swell, and the border between two atoms of one element moves easily. So a species' gain of Bader electrons overstates what the hole draws from the slab, most of all where its atom is bonded to the surface. A bond here is a distance within about 0.4 Å of the sum of two covalent radii.", "scale": "The calculation gives only differences, so each functional is made to match one measured line of each element, which no shift depends on: F 1s at 694.31 eV in HF gas (as given by Beach, 1985); Al 2p3/2 at 72.7 eV from the Fermi level in aluminium (as given by Preobrajenski et al., 2021), with HSE06 made to match r²SCAN on AlCl3 gas instead; O 1s at 539.9 eV in H2O gas (as given by Ozaki et al., 2016). ", "known_errors": "Our lab check was on OH, water and small molecules on oxides, half of them on TiO₂. r²SCAN missed 14 measured shifts between two lines of one element in one sample by 0.30 eV on average, or 11% of their mean size (HSE06 by 0.31 eV and PBEsol by 0.29 eV), and by 1.1 at most, and had the right sign in 14 of the 14 of 0.2 eV or more. It missed 4 distances between lines of unlike elements by 0.34 eV on average, or 0.16% (HSE06 by 0.26 eV and PBEsol by 0.53 eV), and by 0.5 at most. That met our own marks. It had no case like this one, with such a species on this sort of substrate, so these values' errors may be larger. The scale of Al is set in a metallic crystal, and carries over to other materials less well. On such scales r²SCAN's binding energies of gases were off from measurements by -0.1 to +0.1 eV for Sn, -1.2 to -0.3 eV for Ti, -1.1 to -0.3 eV for Cr, +0.3 to +0.4 eV for Fe and +0.2 to +0.9 eV for Co (at most 0.3%), and no other element was tested. A distance between such a line and another element's has that error too, and shifts between like compounds should be surer. On the molecules by which we chose the PAW files, r²SCAN's shifts differed on average from those of all-electron PySCF, whose whole core relaxes, by 0.03 eV for F (3%; 8 molecules; 0.01 eV in the final-state part alone), 0.15 eV for Al (6%; 6 molecules; 0.09 eV in the final-state part alone) and 0.03 eV for O (2%; 8 molecules; 0.05 eV in the final-state part alone). In tests on a few insulators and semiconductors, a line moved by 0.03 eV on average and 0.16 at most with the holes twice as far apart, at the same coverage (21 holes, in PBEsol); by 0.03 eV on average and 0.10 at most with a thicker slab (9 holes, in PBEsol); by 0.01 eV on average and 0.08 at most with a finer k-mesh (15 holes, in PBEsol); by 0.03 eV on average and 0.13 at most with a cutoff of 600 eV and exact projectors (9 holes, in r²SCAN). Between our thin slabs of one compound, the distance of the substrate's own lines from each other varies by up to about 0.4 eV (0.7 in SrTiO₃). No shift of a surface species from a free molecule was checked against measurements, and such a one also has the error of the face's vacuum level. The lines are for this coverage, and include the field of the species in the other cells. In three PBEsol tests outside metals, a quarter of the coverage moved a line by 0.14 to 0.37 eV, or 14 to 27% of the species' change to the vacuum level. A line also depends on its structure: bonds 0.02 Å shorter moved one molecule's Hf 4f by 0.22 eV.", "substrate": {"about": "Its own lines are of a hole on one atom near the clean slab's middle, which is only 6 Å under its outermost atoms, moved by their initial-state shifts to the mean of that element's atoms there.", "binding_energy_eV": {"Al 2p3/2": {"r²SCAN": 79.81, "HSE06": 79.76, "PBEsol": 79.46}, "O 1s": {"r²SCAN": 536.52, "HSE06": 536.49, "PBEsol": 536.51}}, "electronic_permittivity_in_the_slab's_middle_in_r²SCAN": 3.1, "change_of_the_vacuum_level_from_the_clean_face's_in_r²SCAN_eV": -0.06}, "lines": [{"line": "F 1s", "atom": "F1", "which_is": "F, bonded to Al of the surface", "atoms_like_it_with_itself": 1, "bond_lengths_ang": {"surface Al": [1.68]}, "hydrogen_bonds": ["accepted from O, 1.86 Å from the H"], "height_over_the_clean_face's_outermost_heavy_atom_ang": -0.1, "binding_energy_eV": {"r²SCAN": 691.03, "HSE06": 690.98, "PBEsol": 690.96}, "shifts": [{"from": "free HF's F bonded to H", "eV": {"r²SCAN": -3.28, "HSE06": -3.33, "PBEsol": -3.34}, "initial-state_part_in_r²SCAN_eV": -0.77, "final-state_part_in_r²SCAN_eV": -2.51}], "in_r²SCAN": {"bader_charge_without_and_with_the_hole_e": [-0.86, 0.0], "species'_gain_of_bader_electrons_with_the_hole": 0.14, "correction_for_the_hole's_images_already_included_eV": 2.55}}, {"line": "Al 2p3/2", "atom": "Al2", "which_is": "surface Al bonded to 3 O, and to F of the species", "atoms_like_it_with_itself": 1, "bond_lengths_ang": {"O": [1.73, 1.73, 1.83], "species F": [1.68]}, "height_over_the_clean_face's_outermost_heavy_atom_ang": -1.7, "binding_energy_eV": {"r²SCAN": 79.97, "HSE06": 79.97, "PBEsol": 79.71}, "shifts": [{"from": "the substrate's own line", "eV": {"r²SCAN": 0.16, "HSE06": 0.21, "PBEsol": 0.25}, "initial-state_part_in_r²SCAN_eV": -0.4, "final-state_part_in_r²SCAN_eV": 0.56}], "in_r²SCAN": {"bader_charge_without_and_with_the_hole_e": [2.49, 3.0], "correction_for_the_hole's_images_already_included_eV": 2.39}}, {"line": "O 1s", "atom": "O3", "which_is": "surface O bonded to 2 H", "atoms_like_it_with_itself": 1, "bond_lengths_ang": {"H": [0.97, 0.98]}, "hydrogen_bonds": ["accepted from O, 1.63 Å from the H", "donated to O, 1.86 Å from the H", "donated to F, 1.86 Å from the H"], "height_over_the_clean_face's_outermost_heavy_atom_ang": 0.2, "binding_energy_eV": {"r²SCAN": 538.59, "HSE06": 538.58, "PBEsol": 538.46}, "shifts": [{"from": "the substrate's own line", "eV": {"r²SCAN": 2.07, "HSE06": 2.09, "PBEsol": 1.95}, "initial-state_part_in_r²SCAN_eV": 0.78, "final-state_part_in_r²SCAN_eV": 1.29}], "in_r²SCAN": {"bader_charge_without_and_with_the_hole_e": [-1.31, -0.86], "correction_for_the_hole's_images_already_included_eV": 2.61}}], "agreement_of_the_functionals": {"shifts_whose_sign_they_agree_on": 3, "shifts_whose_sign_they_disagree_on": 0, "their_mean_span": "0.10 eV, or 5% of the shifts' mean size"}, "clean_face's_top_atoms'_binding_energies_in_r²SCAN_eV": ["O bonded to H and Al, 0.0 Å deep: 537.04", "Al bonded to 4 O, 1.7 Å deep: 79.44", "O bonded to H and 3 Al, 2.2 Å deep: 539.09", "Al bonded to 6 O, 3.3 Å deep: 79.55", "O bonded to 3 Al, 2.4 Å deep: 536.26"], "structure": {"about": "In Å, with z along the outward normal. The atoms with lines are numbered, and the rest of the species and the slab's nearest atoms follow.", "cell_ang": [[12.576, 0.0, 0.0], [-6.288, 10.891, 0.0], [0.0, 0.0, 23.0]], "atoms": ["F1 0.00 0.00 0.00", "Al2 0.17 0.07 -1.67", "O3 2.53 0.91 0.22", "H 1.70 0.53 0.56", "H 3.17 0.17 0.21", "H 2.28 1.64 -1.22", "O -0.17 1.63 -2.34", "O 1.64 -0.57 -2.33", "O -1.18 -1.05 -2.19", "H -1.73 -1.16 -1.40", "O 2.47 2.04 -2.13", "H 4.12 2.98 0.69", "O 4.43 -1.20 0.03", "Al 2.79 0.50 -3.20", "O 3.96 3.63 0.01", "Al -1.71 2.04 -3.19", "O 1.37 1.06 -4.44", "O 0.22 -1.58 -4.43", "Al 0.91 2.64 -3.47", "Al 3.79 3.22 -1.64", "Al 1.79 -2.03 -3.53", "O 0.74 -3.04 -2.37", "O -2.86 0.98 -2.34", "Al -0.81 -2.64 -3.20", "O 4.34 0.07 -2.39", "O -1.49 0.64 -4.46", "Al -2.70 -0.47 -3.53"]}, "run_times": ["the ground state of a slab in VASP, in PBEsol and then r²SCAN and then HSE06, with its answer to a field (184 atoms): 1,660 s on 16 vCPUs (Intel Xeon).", "a core hole of a slab in VASP, in PBEsol and then r²SCAN and then HSE06, 3 runs (184 atoms): 931 to 1,592 s each on 16 vCPUs (AMD EPYC)."]}